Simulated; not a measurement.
{"fragment": "CC(O)CHCO", "formula": "C4HO2", "face": "Rh(211)", "about": "Part of a network of reactions for the thermal atomic layer deposition of Rh on itself. The slab was cut from the crystal at rev-vdW-DF2's lattice (a = 3.811 Å), and is 8.4 Å thick, with its lowest 50% of atoms held. It has (111) terraces three atoms wide, between (100) steps. In rev-vdW-DF2's tests of this slab with Cl, CO and an adatom, a finer k-mesh than the energies' moved an energy of adsorption by up to 0.02 eV (1.3%), a wider cell (where the site was the same) by 0.006 eV (0.4%), and more held layers by 0.03 eV (1.7%), where the percentages are of those energies' mean size. The clean slab has no moment in rev-vdW-DF2, but r²SCAN+rVV10 has a magnetic state that is 2 meV an atom lower, which isn't used.", "method": "Plane-wave PAW DFT. rev-vdW-DF2 made the structures and vibrations, from starts that learned potentials proposed, and r²SCAN+rVV10, optB88-vdW and RPBE are single points on those structures. optB88-vdW is close kin to rev-vdW-DF2, so their agreement shows little, and RPBE has no dispersion, so it binds large fragments too weakly. A star marks what is adsorbed. Each fragment is alone in its cell on a clean face, where a film that grows is crowded and rough. Energies are electronic, with no zero-point energy unless they say so. The slab is Rh72, with its lowest 36 atoms held, in a cell of 1.07 nm² by 25 Å, with a dipole correction. Its k-mesh is 2×2 shifted for structures and 3×3 for energies, which are extrapolated from a Gaussian smearing of 0.2 eV. Each energy had a search for lower electronic states. rev-vdW-DF2's also tested for a magnet, and the other methods have spin only where it found one. Free molecules and solids were relaxed in rev-vdW-DF2 too, in cells and meshes of their own, and each method has one cutoff for them and the slab. Atoms count as bonded within 1.22 times the sum of their covalent radii plus 0.1 Å, and hollows of different stacking aren't told apart. Wavenumbers are with the slab held still, so by the reduced mass the stretch of a bond to one of its atoms is too low, by up to about half where that atom is much the lighter.", "search": "The learned potential PET-MAD relaxed 112 starts, which were made by docking it at random sites. It then tried 96 changes to the lowest. Another learned potential relaxed 144 more starts. DFT relaxed 5 of the proposed structures.", "known_errors": ["Against 9 binding energies of H, O and small molecules on Ru, Rh and Ir, derived from measurements, the mean absolute error was 0.33 eV (29% of the mean size) in rev-vdW-DF2, 0.49 (43%) in r²SCAN+rVV10, 0.33 (29%) in optB88-vdW and 0.29 (25%) in RPBE. In rev-vdW-DF2, all of them were too strong. RPBE's error is mostly that of NH₃ and two alkanes, which it binds too weakly or not at all. In rev-vdW-DF2, 7 differences between them of over 0.2 eV (0.61 on average) were 25% off, and 100% had the right sign. So rev-vdW-DF2 missed our pass mark (0.2 eV and 25%, with differences under 50% off and 85% right in sign). Trends between faces are barely tested. No measured case had a halogen, a precursor or a large ligand, or was on Mo or a compound.", "A random 75 early fragments were searched again, about three times as hard and from another seed. In rev-vdW-DF2 that found a state over 0.1 eV lower (3% of a mean formation energy) in 6 of them, by at most 0.8 eV. The larger ones among them had had about 50 to 65 starts on PET-MAD, where later ones have 112."], "first_starts_that_became_something_else_on_PET-MAD": {"OCCHCCO*": 3, "cyclo[C(CHCO)CO]*": 1}, "formation_energy_eV": {"reaction": "4 CH4(g) + 2 H2O(g) → CC(O)CHCO* + 9.5 H2(g)", "rev-vdW-DF2": 4.82, "r²SCAN+rVV10": 5.23, "optB88-vdW": 4.77, "RPBE": 6.71, "range": "1.94 eV, 36% of their mean size (0.46 eV without RPBE)", "signs": "agree"}, "in_rev-vdW-DF2": {"bonded": "C to 3 Rh; O to 2 Rh; C to 1 Rh; O to 1 Rh", "bonds_to_the_slab_Å": {"C1–Rh(s)": [1.94, 1.97, 1.98], "O3–Rh(s)": [2.24, 2.32], "C6–Rh(s)": [2.04], "O7–Rh(s)": [2.15]}, "own_bonds_Å": {"C1–C2": 1.45, "C2–O3": 1.32, "C2–C4": 1.39, "C4–H5": 1.09, "C4–C6": 1.43, "C6–O7": 1.26}, "bader_charge_e": -0.97, "bader_charges_e": {"C1": -0.32, "C2": 0.68, "O3": -1.04, "C4": -0.0, "H5": 0.08, "C6": 0.67, "O7": -1.04}, "work_function_eV": {"clean": 5.15, "with_it": 5.19}, "d_band_centre_of_the_bonded_atoms_when_clean_eV": -1.73, "largest_move_of_a_slab_atom_Å": 0.23, "wavenumbers_cm-1": "89 118 202 204 297 323 432 456 510 533 602 647 691 771 1021 1071 1184 1286 1402 1468 3103", "poses_and_their_eV_above_it_on_the_structures_mesh": [["C to 3 Rh; O to 2 Rh; C to 1 Rh; O to 1 Rh", 0.0], ["C to 4 Rh; O to 1 Rh (×2); C to 1 Rh", 0.05], ["C to 3 Rh (×2); C to 1 Rh (×2); O to 1 Rh (×2)", 0.12]], "structure_Å": "C1 0.00 0.00 -0.01; C2 -0.13 -0.42 1.38; O3 -1.00 -1.37 1.63; C4 0.77 0.24 2.21; H5 0.91 0.04 3.28; C6 1.62 1.12 1.49; O7 2.66 1.70 1.91; Rh(s) 0.86 -1.17 -1.35; Rh(s) -1.28 0.60 -1.34; Rh(s) 1.25 1.44 -0.50; Rh(s) -2.70 -1.20 0.07; Rh(s) -0.59 -2.93 0.07; Rh(s) 3.63 2.26 0.08"}, "run_times": ["a search for a fragment's poses with the learned potential PET-MAD (79 atoms): 618 s on 16 vCPUs (AMD EPYC).", "relaxations with a learned potential, and not DFT (79 atoms): 22 s on one shared H100.", "rev-vdW-DF2 relaxation of a slab, 6 runs (72 to 79 atoms): 34 to 313 s each on 16 vCPUs (AMD EPYC, Intel Xeon).", "rev-vdW-DF2 single point on a slab, with a search for lower electronic states, 4 runs (72 to 79 atoms): 25 to 1,099 s each on 16 vCPUs (AMD EPYC, Intel Xeon).", "r²SCAN+rVV10 single point on a slab, with a search for lower electronic states, 2 runs (72 to 79 atoms): 122 to 245 s each on 16 vCPUs (AMD EPYC).", "optB88-vdW single point on a slab, with a search for lower electronic states, 2 runs (72 to 79 atoms): 38 to 86 s each on 16 vCPUs (AMD EPYC).", "RPBE single point on a slab, with a search for lower electronic states, 2 runs (72 to 79 atoms): 29 to 64 s each on 16 vCPUs (AMD EPYC, Intel Xeon).", "rev-vdW-DF2 force constants of an adsorbate by finite differences in the DFT code, 2 runs (79 atoms): 493 to 575 s each on 16 vCPUs (AMD EPYC, Intel Xeon)."]}